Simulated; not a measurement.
{"formula": "C8H10K2N2Zn", "space_group": "C2/c", "property": "dielectric response", "method": {"name": "r²SCAN perturbation theory for the field, and r²SCAN+rVV10 finite displacements for the vibrations, at 0 K", "program": "dft"}, "notes": ["Harmonic stretches of bonds to H lie several per cent above the real ones.", "Any group that turns in the real crystal, and would add to the static permittivity, is held here in one orientation.", "The indices and the reflectance, at normal incidence, hold well below the gap and above the vibrations, and the polarisability is by Clausius and Mossotti's relation. A single permittivity is a mean over directions, and the single index and the reflectance follow from the mean electronic permittivity. The principal indices are listed lowest first, and the birefringence is their spread.", "Tensors have x along a and y in the plane of a and b, and a Born tensor is that of the atom at its site's listed position, with a row for each direction of the field. An element's sites are numbered in the structure's order.", "The listed frequencies are harmonic, at Γ and transverse, with each degenerate set given once. Stability away from Γ wasn't calculated.", "The remaining notes are on the crystal's structure and ground state.", "The gap in r²SCAN+rVV10 is typically 20 to 30% too narrow, by our tests."], "caution": "The crystal's structure or ground state is in some doubt; see the notes after the results.", "structure": {"cell": {"a": 14.693, "b": 12.473, "c": 7.048, "beta": 111.52}, "sites": [["K", "4c", 0.25, 0.25, 0], ["K", "4e", 0, 0.1121, 0.25], ["Zn", "4e", 0, 0.8196, 0.25], ["C", "8f", 0.0752, 0.2656, 0.6118], ["C", "8f", 0.0994, 0.0889, 0.96], ["C", "8f", 0.1259, 0.3039, 0.5241], ["C", "8f", 0.1607, 0.0329, 0.0853], ["N", "8f", 0.119, 0.4199, 0.0441], ["H", "8f", 0.059, 0.3873, 0.0616], ["H", "8f", 0.1028, 0.4174, 0.8907], ["H", "8f", 0.1189, 0.499, 0.0789], ["H", "8f", 0.1692, 0.3364, 0.4446], ["H", "8f", 0.2126, 0.0172, 0.6964]], "relaxed_in": "r²SCAN+rVV10", "starting_structure": "a measured one from the Crystallography Open Database"}, "values": {"static_permittivity": 4.33, "electronic_permittivity": 2.44, "ionic_permittivity": 1.89, "refractive_index": 1.56, "principal_refractive_indices": [1.557, 1.561, 1.571], "birefringence": 0.014, "reflectance_below_the_gap": 0.048, "electronic_polarisability_Å3_per_formula_unit": 23.3, "static_permittivity_tensor": [[4.2, 0, -0.45], [0, 4.26, 0], [-0.45, 0, 4.53]], "electronic_permittivity_tensor": [[2.47, 0, 0.01], [0, 2.43, 0], [0.01, 0, 2.44]], "born_charges_e": [{"site": "K1", "mean": 1.09, "tensor": [[1.19, 0.09, 0.17], [0.07, 1.07, 0.07], [0.14, 0.15, 1.01]]}, {"site": "K2", "mean": 1.03, "tensor": [[0.89, 0, -0.13], [0, 1.06, 0], [-0.18, 0, 1.14]]}, {"site": "Zn", "mean": 1.26, "tensor": [[1.3, 0, -0.05], [0, 1.25, 0], [-0.06, 0, 1.23]]}, {"site": "C1", "mean": -0.46, "tensor": [[-0.24, 0.16, -0.25], [0.25, -0.58, -0.17], [-0.25, -0.14, -0.56]]}, {"site": "C2", "mean": -0.53, "tensor": [[-0.58, -0.17, 0.19], [-0.16, -0.56, -0.2], [0.2, -0.18, -0.45]]}, {"site": "C3", "mean": -0.73, "tensor": [[-0.85, -0.18, 0.18], [-0.27, -0.69, 0.14], [0.22, 0.08, -0.66]]}, {"site": "C4", "mean": -0.65, "tensor": [[-0.63, 0.13, -0.21], [0.15, -0.61, 0.18], [-0.19, 0.18, -0.7]]}, {"site": "N", "mean": -0.74, "tensor": [[-0.77, -0.01, -0.08], [-0.04, -0.78, -0.05], [-0.14, -0.11, -0.67]]}, {"site": "H1", "mean": 0.25, "tensor": [[0.17, 0.14, 0.01], [0.07, 0.32, -0.04], [0.09, 0.01, 0.26]]}, {"site": "H2", "mean": 0.23, "tensor": [[0.29, -0.07, 0], [-0.07, 0.28, 0.07], [-0.06, 0.14, 0.11]]}, {"site": "H3", "mean": 0.25, "tensor": [[0.23, -0.04, 0.09], [0.08, 0.27, 0.02], [0.12, -0.02, 0.25]]}, {"site": "H4", "mean": 0.33, "tensor": [[0.29, -0.03, 0.06], [-0.04, 0.34, 0.02], [0.04, 0.03, 0.37]]}, {"site": "H5", "mean": 0.36, "tensor": [[0.41, -0.01, 0.02], [0, 0.31, 0.01], [0.02, 0.02, 0.36]]}], "infrared_active_frequencies_cm-1": [46, 53, 57, 60, 77, 91, 94, 94, 103, 105, 112, 122, 131, 137, 142, 147, 149, 158, 163, 171, 171, 188, 191, 193, 201, 245, 256, 261, 312, 320, 328, 329, 342, 350, 353, 362, 367, 369, 378, 384, 403, 680, 685, 705, 706, 715, 727, 752, 755, 1155, 1161, 1639, 1652, 1658, 1670, 1995, 1998, 2008, 2013, 3359, 3360, 3370, 3370, 3408, 3410, 3510, 3512, 3525, 3529], "permittivity_that_each_adds": [0.24, 0.31, 0.1, 0.0, 0.0, 0.0, 0.06, 0.01, 0.04, 0.0, 0.03, 0.01, 0.01, 0.01, 0.03, 0.0, 0.01, 0.05, 0.06, 0.07, 0.04, 0.01, 0.01, 0.02, 0.01, 0.0, 0.0, 0.0, 0.03, 0.11, 0.09, 0.21, 0.08, 0.0, 0.0, 0.0, 0.0, 0.0, 0.01, 0.05, 0.01, 0.03, 0.01, 0.02, 0.02, 0.02, 0.01, 0.01, 0.01, 0.01, 0.0, 0.0, 0.0, 0.0, 0.0, 0.0, 0.0, 0.0, 0.0, 0.0, 0.0, 0.0, 0.0, 0.0, 0.0, 0.0, 0.0, 0.0, 0.0], "other_optical_frequencies_cm-1": [53, 67, 69, 77, 79, 92, 102, 106, 116, 116, 126, 129, 139, 142, 145, 151, 154, 167, 171, 180, 192, 193, 249, 258, 261, 317, 322, 330, 331, 340, 341, 351, 355, 365, 367, 371, 380, 393, 687, 695, 706, 717, 723, 729, 756, 757, 1177, 1202, 1642, 1654, 1662, 1667, 1994, 1997, 2009, 2011, 3360, 3360, 3370, 3370, 3411, 3413, 3511, 3511, 3524, 3527], "highest_polar_longitudinal_frequency_cm-1": 3531}, "ground_state": {"method": "r²SCAN+rVV10", "program": "dft", "energy_above_hull_meV_per_atom": 384, "magnetic_order": "none"}, "notes_on_the_results": {"notes": ["Of the 1.89 that the ions add to the mean permittivity, 0.31 comes from the vibration at 53 cm⁻¹ (kinetic energy 52% K, 20% C and 19% N), 0.24 from that at 46 cm⁻¹ (51% K, 24% N and 11% Zn) and 0.21 from that at 329 cm⁻¹ (56% C, 23% Zn and 19% H). The polar vibrations' mean frequency, weighted by what each adds and taken over inverse squares, is 81 cm⁻¹.", "The lowest optical vibration's kinetic energy is 51% K, 24% N and 11% Zn, and the highest one's 92% H.", "The structure's symmetry forbids piezoelectricity.", "The remaining notes are on the crystal's structure and ground state.", "Its volume ends 7% smaller than in the measured structure from which it began."], "on_the_method": {"known_error": "In our tests against measurements, in r²SCAN, electronic permittivities of main-group and closed-shell compounds were typically 4% too high (65 crystals), and static ones under 20 were 4% off (85, mostly measured at room temperature), but no tested crystal was molecular or hydrogen-bonded."}}, "run_times": {"this_property": ["r²SCAN+rVV10 finite-difference Γ-point phonons with their ground state (46 atoms, 18 k-points): 11 min on 16 vCPUs (Intel Xeon).", "r²SCAN DFPT permittivity and Born charges with their ground state (46 atoms, 18 k-points, further k-points of its own for the field's response): 19 s on 16 vCPUs (AMD EPYC).", "Together these used 3.1 vCPU-hours."]}}